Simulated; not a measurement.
{"material": "amorphous In₇₇Sn₁₇Ga₆ oxide", "nominal_atomic_percent": {"Ga": 2.32, "In": 29.79, "O": 61.32, "Sn": 6.58}, "how_its_cells_were_made": "The learned potential PET-MAD-S 1.6 cooled 6 melts of about 101 atoms (starting temperature 3100 to 3600 K) at 73 to 210 K/ps, with its pressure corrected to DFT's, to 45% of their starting temperature, and then to 300 K in a few ps. VASP, in r²SCAN+rVV10 without spin, then relaxed each glass's atoms and volume at 0 K. Springs kept the hot anions from pairing. So fast a quench leaves more disorder than a real glass has, and the composition may really crystallise or unmix.", "cell": "Number 5 of 6. One cell's values scatter about the glass's.", "atoms_in_the_cell": {"Ga": 3, "In": 31, "O": 63, "Sn": 6}, "structure": {"method": "A learned potential's quench, last relaxed in r²SCAN+rVV10 by our DFT code.", "cubic_cell_side_angstrom": 11.085, "positions_angstrom": {"Ga": [[8.72, 1.12, 6.29], [3.02, 5.29, 5.44], [5.65, 10.6, 1.66]], "In": [[5.35, 2.8, 6.63], [2.92, 0.7, 0.74], [1.96, 4.03, 8.55], [4.75, 3.4, 10.17], [4.52, 6.36, 8.05], [6.29, 5.46, 4.84], [6.89, 1.98, 4.03], [0.43, 9.97, 10.76], [7.73, 4.22, 9.36], [0.34, 4.68, 3.76], [8.77, 10.58, 3.29], [0.26, 1.19, 2.89], [1.53, 2.53, 5.67], [1.15, 8.87, 2.65], [10.42, 1.9, 8.94], [9.96, 6.71, 1.46], [8.36, 10.16, 0.07], [3.63, 3.37, 2.52], [9.03, 4.39, 6.37], [0.69, 10.3, 5.57], [6.0, 10.34, 6.85], [0.8, 4.01, 0.7], [9.8, 9.54, 8.02], [1.74, 8.13, 7.71], [10.46, 6.5, 9.21], [9.77, 7.4, 5.0], [2.3, 6.57, 10.61], [3.82, 0.54, 4.46], [3.84, 6.63, 2.09], [6.7, 8.15, 3.34], [6.96, 7.42, 10.83]], "O": [[1.62, 2.32, 1.73], [3.56, 1.61, 6.43], [4.68, 8.41, 2.93], [9.14, 2.55, 7.37], [6.65, 3.75, 0.08], [9.84, 10.96, 9.72], [4.67, 10.0, 5.36], [10.96, 2.74, 4.37], [4.87, 2.41, 4.27], [1.75, 0.8, 4.51], [10.15, 0.06, 6.76], [6.07, 3.32, 8.51], [3.33, 2.47, 9.0], [8.85, 7.81, 8.97], [4.69, 4.9, 6.29], [3.16, 7.13, 6.54], [0.33, 8.61, 9.2], [6.77, 1.1, 6.34], [10.44, 5.47, 5.37], [6.71, 11.07, 3.16], [0.54, 3.37, 9.88], [2.31, 7.85, 1.19], [7.88, 9.44, 7.01], [4.43, 10.2, 0.25], [8.77, 1.22, 4.48], [7.19, 3.7, 5.47], [7.02, 9.03, 1.4], [1.21, 10.65, 1.47], [5.5, 6.37, 0.75], [2.14, 9.13, 4.44], [1.36, 6.18, 8.62], [6.54, 6.2, 8.92], [2.01, 0.12, 9.98], [2.69, 5.0, 1.14], [10.98, 7.21, 3.21], [5.75, 7.43, 5.2], [9.92, 8.84, 0.73], [4.08, 0.26, 2.46], [6.88, 0.57, 0.39], [10.94, 8.42, 6.46], [8.26, 5.97, 0.44], [3.65, 5.14, 9.5], [9.41, 0.81, 1.63], [1.05, 1.87, 7.65], [5.16, 4.88, 2.95], [0.22, 6.11, 11.06], [10.41, 4.61, 2.01], [4.24, 2.4, 0.8], [7.59, 3.22, 2.43], [10.8, 10.3, 3.67], [3.41, 7.96, 9.36], [1.85, 4.4, 6.55], [8.95, 2.7, 10.3], [4.64, 10.96, 8.39], [9.32, 5.02, 8.37], [2.03, 10.17, 7.21], [6.8, 9.23, 9.83], [3.06, 6.51, 4.06], [8.05, 6.41, 6.16], [8.45, 8.75, 4.18], [5.46, 8.36, 7.77], [7.55, 6.17, 3.18], [2.38, 3.99, 4.1]], "Sn": [[2.73, 0.75, 8.16], [6.79, 5.02, 1.69], [8.02, 2.12, 0.83], [4.79, 9.41, 9.59], [7.36, 7.58, 7.61], [3.88, 8.21, 4.85]]}}, "density": {"method": "The volume that VASP's r²SCAN+rVV10 gave after the learned potential's quench.", "known_error": "It was 4% from the measured density (root mean square) in 45 oxide glasses and dense films.", "g_per_cm3": 6.69}, "thermal_conductivity": {"method": "Calculated by the harmonic theory of Allen and Feldman, in r²SCAN+rVV10 without spin, by our plane-wave PAW DFT code. That relaxed the cell's atoms again at its volume, to 0.003 eV/Å, and found its force constants by perturbation theory, at 500 eV and Γ. They were interpolated to 4×4×4 wavevectors, with the long-ranged forces of the Born charges. A mode's diffusivity sums its couplings to the others by the heat flux, and we gave that sum's delta function a Gaussian's standard deviation of 0.97 meV, which is four spacings of the lower half of the modes. The modes have Bose–Einstein statistics, and the structure is frozen at every temperature. Anharmonicity, the long free paths of sound waves, any electrons' heat and a film's interfaces are left out.", "known_error": "It usually reads low, and it failed its check on films. For about 55 bulk oxide glasses at room temperature, it gave a median 0.8 of the measured value, and 0.65 to 1.1 for eight in ten. About a quarter of those were measured as diffusivities, which we multiplied by our own heat capacities. For 19 oxide and nitride films the median was 0.8 too, but that range was 0.5 to 1.6, and it predicted the changes between one laboratory's films no better than assuming none. In–Zn and In–Ga–Zn oxides read 0.45 to 0.75, and no oxide of Hf or Zr could be checked. Other temperatures are nearly unchecked, and the cold values can be much lower still, as Si₃N₄'s was at 100 K.", "at_300_k_w_per_m_k": 0.759, "along_x_y_and_z_at_300_k_w_per_m_k": [0.737, 0.767, 0.774], "by_temperature_w_per_m_k": {"100 K": 0.431, "150 K": 0.561, "200 K": 0.652, "250 K": 0.716, "300 K": 0.759, "400 K": 0.813, "500 K": 0.841, "600 K": 0.858}}, "dielectric_response": {"method": "Perturbation theory in r²SCAN+rVV10 by our DFT code, on a shifted 2×2×2 mesh, with the ions' part from the harmonic modes at Γ. One soft mode can dominate that part in a cell.", "known_error": "These weren't themselves checked against measurements. In 356 oxide cells both constants were a median 2% above those of a method in VASP, whose static constant erred by about 25% against measured oxides. That one was 1.6 to 1.8 times too high for five of nine films with much La or Zr, and only 0.4 to 0.6 of the four highest measured constants, those of Nb₂O₅, SrTa₂O₆, LaLuO₃ and a bismuth borate.", "electronic_dielectric_constant": 4.42, "static_dielectric_constant": 15.9, "mean_born_charges_e": {"Ga": 3.03, "In": 3.27, "O": -2.13, "Sn": 3.93}}, "notes_on_the_results": {"remarks": ["2 of the 6 melts showed Bragg peaks at first, and ended amorphous only when cooled again, faster."]}, "run_times": ["r²SCAN+rVV10 relaxation, perturbation theory with a field and Allen–Feldman sums in our DFT code (103 atoms): 868 s on 16 vCPUs (AMD EPYC)."]}